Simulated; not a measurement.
{"material": "amorphous SiO₂/largely crystalline HfO₂ with an oxide layer of 75% Ta and 25% Ga", "family": "dipole layers between amorphous silica and largely crystalline hafnia", "design": {"dopant": "Ga", "codopant": "Ta", "share": 75}, "added_cations_1e14_per_cm2": {"Ga": 1.81, "Ta": 5.44}, "method": "Learned potentials made this structure. NEP89 quenched the two films, and PET-MAD relaxed them, and then, with every mass set to 25 u, melted the middle of the stack at 5000 K, held it at 3200 K for 4.5 ps, cooled it to 1400 K in 9 ps and then to 100 K, and relaxed it. r²SCAN at 500 eV (PAW, Γ point, dipole correction) then relaxed it for up to 12 steps, towards 0.12 eV/Å. Atoms tagged 0 stayed where the potentials put them, and those tagged 2 moved as one body. The undoped stacks' and crystalline oxides' values were calculated beforehand in the DFT code, with the same PAW files. A threshold shift is the vacuum step of a blank, which is the same stack with a layer of HfO₂, less this stack's.", "check_against_measurements": "This method missed its check: for six elements, differences between mean shifts were 0.32 V off, where 0.25 was allowed and predicting no change gives 0.44. That supports a large change's direction, and not its size. The other quantities are unchecked. No measured shift was compared for Ga.", "limits": "There is no silicon channel, gate metal or fixed charge, and the layer was put at the interface by hand. The potentials have no explicit long-range electrostatics. PET-MAD's energies favour large dipoles more than r²SCAN's do, so it probably exaggerates differences between layers. The slab's free faces can set its gap. The melt's height is fixed by an assumed volume for each oxide, which the added thickness mostly repeats.", "note": "This is one small glass. Its step scatters from glass to glass by 0.6 to 1.2 V, depending on the layer, so only the mean of many is a prediction. A state's shares are as the DFT code divides it among the atoms, and another division would give other shares.", "zero_of_the_shifts": "The blank only adds HfO₂ to HfO₂, which should shift nothing, yet its vacuum step lies 0.26 ± 0.05 V from that of the stack with no layer, for an unknown cause. So the zero of these shifts is unsure by about that much, and those from the blank were mostly more negative than the measured ones. This layer's mean shift is negative from the blank and positive from the stack with no layer, so the calculation doesn't show which way it moves a threshold.", "threshold_shift_of_all_cells_V": {"mean": -0.124, "standard_error": 0.075, "cells": 127, "mean_from_the_stack_with_no_layer": 0.145}, "r2SCAN": {"vacuum_step_hafnia_less_silica_eV": -0.984, "slab_gap_eV": 3.939, "highest_filled_state_shares": {"O": 0.95, "Si": 0.0, "Hf": 0.05, "Ta": 0.0, "Ga": 0.0}, "lowest_empty_state_shares": {"O": 0.34, "Si": 0.02, "Hf": 0.02, "Ta": 0.62, "Ga": 0.01}, "threshold_shift_V": -0.84, "largest_force_left_eV_per_angstrom": 0.112, "dopants": {"Ga": {"effective_coordination_number": 3.45, "oxygen_bond_angstrom": 1.805, "share_of_its_oxygens_on_Si": 0.29, "share_of_its_oxygens_on_Hf": 0.43}, "Ta": {"effective_coordination_number": 4.72, "oxygen_bond_angstrom": 1.922, "share_of_its_oxygens_on_Si": 0.36, "share_of_its_oxygens_on_Hf": 0.4}}, "Si_O_Si_bridges": 42, "oxygens_on_one_Si": 12, "O_O_bonds": 0}, "structure_from_the_learned_potentials": {"cell_angstrom": [10.5, 10.5, 30.0], "elements": "O Si O O O O O O Si Si O O O Si O O O Si O O Si O O O Si Si O Si Si Si Si O O O O O O Si Si O Si O Si O O O O O Si Si O O O Si O O O Si O O Si O Si O O Si Si O O O O O Hf O O O Hf O O O O O O O O O Hf O Hf O O O O O O O Hf O O O O O Hf O Hf O O O Hf O Hf Hf Hf O O O Hf O Hf Hf O O O Hf Hf O Hf O Hf O O Hf O O O Hf O Hf Hf Hf O Hf O O Ta O O Ga O O O O Ta Ta O Ga O Ta O O O Ta O O O Ta O O O O", "tags": "11000011000111110101000110110001100010001001010111000100100101010110100021211122221122221212212211122111121222221212111121122122212211111212211111111111111111111111111111", "positions_angstrom": [[0.383, 4.623, 12.351], [0.714, 1.238, 9.552], [7.84, 9.416, 5.963], [8.157, 5.403, 7.753], [1.144, 0.239, 6.21], [3.814, 4.537, 5.95], [6.31, 9.155, 10.927], [6.46, 1.022, 10.092], [5.002, 1.686, 6.486], [2.759, 5.348, 6.913], [5.724, 2.92, 5.74], [3.866, 4.049, 12.532], [4.152, 10.109, 9.657], [3.037, 10.144, 10.817], [6.192, 3.374, 13.507], [8.308, 9.373, 12.685], [7.448, 3.324, 9.261], [7.401, 3.1, 14.577], [1.737, 1.59, 8.332], [2.77, 8.656, 11.42], [8.158, 5.497, 6.125], [0.932, 2.723, 6.012], [3.029, 6.828, 6.332], [9.714, 4.786, 10.036], [9.629, 8.54, 12.137], [9.995, 9.21, 9.016], [9.727, 8.606, 10.51], [0.533, 4.063, 10.815], [6.322, 9.556, 6.529], [4.019, 7.942, 6.947], [8.679, 4.283, 8.803], [4.725, 5.528, 10.411], [8.189, 4.507, 14.639], [1.177, 5.092, 6.812], [6.14, 9.698, 8.147], [0.122, 8.522, 5.967], [10.357, 10.478, 15.329], [4.744, 5.787, 8.809], [5.435, 4.437, 6.194], [9.903, 0.354, 9.065], [4.626, 3.5, 13.849], [5.652, 0.36, 5.869], [0.051, 3.935, 6.59], [5.712, 8.853, 13.61], [9.838, 3.474, 7.984], [4.77, 3.052, 10.231], [8.956, 8.503, 8.003], [1.603, 0.249, 10.463], [2.046, 8.54, 12.87], [6.049, 2.435, 9.418], [4.578, 7.365, 8.384], [5.369, 8.294, 6.115], [9.338, 4.465, 5.636], [6.694, 9.563, 12.468], [8.583, 6.984, 5.725], [2.973, 9.179, 6.857], [0.282, 2.486, 10.486], [1.333, 9.26, 6.814], [5.412, 1.902, 8.031], [2.186, 4.226, 10.584], [9.041, 8.372, 6.381], [2.46, 5.911, 16.757], [1.845, 1.586, 6.712], [0.516, 9.128, 12.76], [5.596, 4.886, 7.756], [3.814, 4.206, 10.917], [5.784, 10.097, 9.678], [3.397, 1.702, 6.303], [9.528, 7.03, 12.758], [3.217, 5.222, 8.496], [0.969, 8.95, 8.37], [6.674, 5.241, 5.495], [6.463, 7.722, 24.078], [2.074, 9.312, 17.091], [10.42, 5.983, 24.452], [6.623, 3.88, 19.055], [5.361, 1.401, 16.909], [4.18, 2.537, 20.496], [2.362, 9.48, 24.499], [5.166, 9.471, 24.448], [2.68, 4.224, 22.675], [10.461, 4.235, 22.488], [1.135, 9.117, 20.049], [1.886, 3.78, 20.173], [2.362, 5.974, 24.493], [7.936, 0.725, 22.687], [6.462, 0.723, 24.075], [7.608, 9.476, 24.505], [0.066, 4.323, 20.344], [10.467, 0.726, 22.491], [4.939, 10.318, 15.66], [10.412, 2.487, 24.442], [2.686, 0.724, 22.684], [3.984, 9.595, 20.853], [5.217, 7.716, 22.49], [7.939, 7.729, 22.694], [2.814, 9.547, 18.976], [0.496, 4.892, 15.176], [6.493, 9.423, 20.1], [5.209, 4.221, 22.482], [2.356, 2.479, 24.494], [9.189, 5.793, 17.022], [5.428, 0.686, 20.331], [9.129, 0.719, 18.879], [2.778, 2.612, 18.822], [10.469, 7.74, 22.499], [1.634, 1.021, 19.255], [7.933, 4.23, 22.682], [3.8, 5.974, 22.965], [7.603, 2.476, 24.493], [9.051, 5.979, 22.978], [1.212, 4.228, 24.071], [7.756, 5.609, 18.648], [5.215, 0.718, 22.487], [9.22, 9.448, 20.804], [5.165, 5.967, 24.444], [5.153, 7.764, 20.335], [9.642, 2.427, 20.794], [10.127, 7.678, 20.137], [7.877, 9.502, 18.513], [5.161, 2.474, 24.441], [9.836, 8.912, 17.765], [4.002, 6.06, 20.921], [1.218, 7.729, 24.082], [1.213, 0.728, 24.076], [3.918, 7.933, 18.832], [3.802, 9.475, 22.97], [7.608, 5.972, 24.503], [9.046, 2.48, 22.968], [7.487, 7.513, 15.129], [10.418, 9.487, 24.462], [3.796, 2.475, 22.964], [8.371, 7.558, 19.126], [1.143, 3.627, 17.705], [6.356, 8.512, 17.602], [7.982, 2.385, 19.388], [0.298, 7.446, 15.273], [6.458, 4.224, 24.07], [0.017, 0.48, 20.335], [9.055, 9.48, 22.982], [2.687, 7.727, 22.687], [5.096, 4.475, 20.284], [6.846, 2.023, 20.887], [9.402, 5.946, 20.923], [4.328, 5.513, 16.716], [6.381, 6.163, 20.07], [2.911, 9.403, 13.942], [7.844, 5.852, 15.745], [6.166, 0.55, 12.907], [3.651, 0.538, 12.019], [4.13, 1.984, 14.286], [6.451, 5.576, 17.025], [0.372, 5.996, 13.68], [0.436, 9.001, 16.301], [1.936, 6.928, 13.201], [8.658, 0.506, 15.116], [8.452, 1.947, 14.13], [4.423, 0.182, 13.718], [3.903, 2.643, 17.126], [7.556, 10.134, 16.223], [4.382, 4.523, 15.106], [6.071, 8.545, 15.768], [0.536, 6.128, 18.943], [6.629, 1.021, 18.481], [6.69, 2.573, 15.964], [0.682, 5.279, 17.124], [4.171, 4.79, 18.488], [4.146, 0.588, 18.635], [9.104, 4.077, 18.944], [4.707, 7.245, 15.964]]}, "structure_after_r2SCAN": {"cell_angstrom": [10.5, 10.5, 30.0], "elements": "O Si O O O O O O Si Si O O O Si O O O Si O O Si O O O Si Si O Si Si Si Si O O O O O O Si Si O Si O Si O O O O O Si Si O O O Si O O O Si O O Si O Si O O Si Si O O O O O Hf O O O Hf O O O O O O O O O Hf O Hf O O O O O O O Hf O O O O O Hf O Hf O O O Hf O Hf Hf Hf O O O Hf O Hf Hf O O O Hf Hf O Hf O Hf O O Hf O O O Hf O Hf Hf Hf O Hf O O Ta O O Ga O O O O Ta Ta O Ga O Ta O O O Ta O O O Ta O O O O", "tags": "11000011000111110101000110110001100010001001010111000100100101010110100021211122221122221212212211122111121222221212111121122122212211111212211111111111111111111111111111", "positions_angstrom": [[0.405, 4.548, 12.299], [0.718, 1.225, 9.547], [7.84, 9.416, 5.963], [8.157, 5.403, 7.753], [1.144, 0.239, 6.21], [3.814, 4.537, 5.95], [6.372, 9.122, 10.85], [6.486, 1.023, 10.082], [5.002, 1.686, 6.486], [2.759, 5.348, 6.913], [5.724, 2.92, 5.74], [3.872, 3.972, 12.497], [4.174, 10.133, 9.618], [3.056, 10.136, 10.772], [6.259, 3.294, 13.357], [8.378, 9.328, 12.638], [7.448, 3.324, 9.261], [7.514, 3.004, 14.374], [1.737, 1.59, 8.332], [2.81, 8.622, 11.304], [8.158, 5.497, 6.125], [0.932, 2.723, 6.012], [3.029, 6.828, 6.332], [9.726, 4.789, 10.014], [9.687, 8.468, 12.1], [9.995, 9.21, 9.016], [9.746, 8.564, 10.479], [0.545, 4.04, 10.767], [6.322, 9.556, 6.529], [4.019, 7.942, 6.947], [8.679, 4.283, 8.803], [4.729, 5.514, 10.407], [8.301, 4.412, 14.445], [1.177, 5.092, 6.812], [6.14, 9.698, 8.147], [0.122, 8.522, 5.967], [10.451, 10.426, 15.165], [4.744, 5.787, 8.809], [5.435, 4.437, 6.194], [9.903, 0.354, 9.065], [4.706, 3.403, 13.759], [5.652, 0.36, 5.869], [0.051, 3.935, 6.59], [5.77, 8.764, 13.487], [9.838, 3.474, 7.984], [4.773, 3.04, 10.205], [8.956, 8.503, 8.003], [1.618, 0.247, 10.452], [2.121, 8.436, 12.762], [6.057, 2.432, 9.413], [4.578, 7.365, 8.384], [5.369, 8.294, 6.115], [9.338, 4.465, 5.636], [6.764, 9.504, 12.392], [8.583, 6.984, 5.725], [2.973, 9.179, 6.857], [0.269, 2.471, 10.459], [1.333, 9.26, 6.814], [5.412, 1.902, 8.031], [2.198, 4.197, 10.539], [9.041, 8.372, 6.381], [2.565, 5.851, 16.592], [1.845, 1.586, 6.712], [0.591, 9.041, 12.692], [5.596, 4.886, 7.756], [3.816, 4.184, 10.892], [5.803, 10.108, 9.664], [3.397, 1.702, 6.303], [9.572, 6.952, 12.671], [3.217, 5.222, 8.496], [0.969, 8.95, 8.37], [6.674, 5.241, 5.495], [6.621, 7.582, 23.845], [2.219, 9.286, 16.884], [10.578, 5.843, 24.218], [6.799, 3.769, 18.833], [5.507, 1.292, 16.736], [4.333, 2.404, 20.279], [2.52, 9.34, 24.266], [5.324, 9.331, 24.215], [2.838, 4.084, 22.442], [10.619, 4.095, 22.255], [1.286, 8.982, 19.823], [2.034, 3.654, 19.973], [2.52, 5.834, 24.26], [8.094, 0.585, 22.454], [6.62, 0.582, 23.842], [7.766, 9.336, 24.272], [0.212, 4.176, 20.127], [10.625, 0.586, 22.258], [5.028, 10.188, 15.552], [10.57, 2.347, 24.209], [2.844, 0.584, 22.45], [4.138, 9.453, 20.619], [5.375, 7.576, 22.257], [8.097, 7.589, 22.461], [2.976, 9.414, 18.769], [0.628, 4.759, 15.024], [6.657, 9.301, 19.926], [5.367, 4.081, 22.249], [2.514, 2.338, 24.26], [9.325, 5.699, 16.813], [5.593, 0.561, 20.119], [9.303, 0.602, 18.649], [2.925, 2.488, 18.634], [10.627, 7.6, 22.266], [1.805, 0.884, 19.068], [8.091, 4.09, 22.449], [3.958, 5.833, 22.732], [7.761, 2.336, 24.26], [9.209, 5.839, 22.745], [1.37, 4.088, 23.838], [7.938, 5.489, 18.455], [5.373, 0.578, 22.254], [9.371, 9.321, 20.558], [5.323, 5.827, 24.21], [5.311, 7.627, 20.1], [9.785, 2.292, 20.57], [10.294, 7.535, 19.951], [8.053, 9.374, 18.358], [5.319, 2.334, 24.208], [9.991, 8.807, 17.545], [4.176, 5.928, 20.697], [1.376, 7.589, 23.848], [1.371, 0.588, 23.843], [4.052, 7.775, 18.602], [3.96, 9.335, 22.737], [7.766, 5.832, 24.27], [9.204, 2.34, 22.735], [7.599, 7.414, 14.947], [10.576, 9.347, 24.229], [3.954, 2.335, 22.731], [8.55, 7.436, 18.927], [1.31, 3.492, 17.498], [6.518, 8.393, 17.463], [8.14, 2.264, 19.162], [0.436, 7.36, 15.112], [6.616, 4.083, 23.837], [0.176, 0.35, 20.109], [9.213, 9.339, 22.749], [2.845, 7.587, 22.454], [5.287, 4.343, 20.082], [6.999, 1.927, 20.67], [9.523, 5.791, 20.683], [4.442, 5.459, 16.589], [6.548, 6.039, 19.863], [2.987, 9.272, 13.85], [7.954, 5.753, 15.56], [6.229, 0.482, 12.838], [3.687, 0.501, 11.98], [4.238, 1.889, 14.23], [6.583, 5.505, 16.856], [0.447, 5.939, 13.592], [0.59, 8.952, 16.098], [2.017, 6.817, 13.02], [8.75, 0.431, 14.89], [8.555, 1.859, 13.878], [4.491, 0.079, 13.646], [4.07, 2.539, 16.969], [7.671, 10.033, 15.998], [4.512, 4.438, 15.005], [6.212, 8.447, 15.632], [0.687, 5.999, 18.758], [6.795, 0.896, 18.284], [6.857, 2.442, 15.771], [0.82, 5.146, 16.949], [4.314, 4.678, 18.319], [4.321, 0.442, 18.422], [9.291, 3.932, 18.682], [4.823, 7.18, 15.807]]}, "run_times": ["melt and quench of 2 cells with the learned potential PET-MAD, 64 runs (170 atoms): 2,412 to 5,219 s each on 4 vCPUs (AMD EPYC, Intel Xeon).", "r²SCAN relaxation, 128 runs (170 atoms): 120 to 754 s each on 16 vCPUs (AMD EPYC, Intel Xeon).", "HSE06 single point, 4 runs (170 atoms): 473 to 785 s each on 16 vCPUs (AMD EPYC, Intel Xeon)."]}